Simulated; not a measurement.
{"reaction": "Zn(OtBu)2 → Zn(OtBu) + OtBu", "what": "Loss of OtBu from bis(tert-butoxo)zinc as a radical, in the gas", "ligands": {"OtBu": "tert-butoxo"}, "about": "Each species is calculated as one uncharged molecule in vacuum, in its lowest form found, whatever its form in a real solid, liquid or vapour. Molecules are chosen to fill series, and some have never been made.", "series": ["Loss of OtBu from M(OtBu)2 as a radical, in the gas", "Loss of X from Zn(OtBu)X as a radical, in the gas", "Loss of X from ZnX2 as a radical, in the gas", "Loss of OtBu from Zn(OtBu)Z as a radical, in the gas"], "method": {"program": "The DFT code, in Gaussian basis sets, with all electrons and scalar relativity (X2C).", "structures": "Shapes, conformers and spins were searched with the learned potential OrbMol-v2. The lowest few of each spin were then relaxed in PBE0-D3(BJ), which also gave the harmonic vibrations. That used x2c-TZVPPall on C and H, and the energies' basis on other atoms.", "energies": "Single points on those structures, each with a search for lower electronic states, in x2c-TZVPPall (quadruple zeta from K on) with added diffuse functions, and with no counterpoise correction. Open shells are unrestricted, and so is a singlet where that lowers it. Each species has the spin that is lowest in ωB97M-V, which is the main method. ωB97M(2) is a double hybrid.", "CCSD(T)": "On restricted Hartree–Fock orbitals, in x2c-TZVPPall, plus MP2's change on going to x2c-QZVPPall with added diffuse functions. Hf to Hg instead have cc-pwCVTZ-PP and cc-pwCVQZ-PP, with core potentials. The valence is correlated, with any shells just under it, and the rest is frozen. It isn't extrapolated to a complete basis.", "thermal_terms": "An ideal gas at 1 bar, of rigid rotors with PBE0-D3(BJ)'s unscaled harmonic vibrations. The entropy of modes under about 100 cm⁻¹ is damped by Grimme's formula. Only one conformer counts, so entropies and free energies of floppy molecules are rough. All the methods share these terms, and the spin–orbit shift.", "charges_and_bond_orders": "Intrinsic charges and spin populations come from the DFT code's own form of intrinsic atomic orbitals, and bond orders are Wiberg–Mayer indices in similar orbitals.", "spin_orbit_coupling": "Only degenerate radicals' first-order lowering is counted, from their PBE0 orbitals, or for a free atom from the DFT code's built-in PBE atom."}, "check_against_measurements": "This reaction counts as unchecked, as the check had too few cases like it. On 36 measured main-group bond enthalpies (nearly all to H, halogens or alkyls, and none of them to Ga or In), ωB97M-V is off by a mean of 10 kJ/mol (3.1%), and passes the marks that were set beforehand.", "check_of_the_search": "Of 139 random reactions that were searched again, with 2.5 times the effort and other random starts, 0 of 263 species and 2 of 32 saddles came out over 4 kJ/mol lower. The largest fall in a barrier was 41 kJ/mol (13%). The reaction enthalpies moved by a mean of 0.1 kJ/mol (0.04%). That leaves out 1 whose repeat hadn't ended.", "products_less_reactants": {"enthalpy_at_298_K_kJ_per_mol": {"ωB97M-V": 358.1, "PBE0-D3(BJ)": 340.2, "r²SCAN-D4": 340.1, "ωB97M(2)": 367.1, "CCSD(T)": 380.7}, "agreement": "The 5 values agree on its sign. They span 41 kJ/mol, or 11% of ωB97M-V's.", "its_parts_kJ_per_mol": {"ωB97M-V electronic energy": 367.8, "spin–orbit shift": -0.8, "PBE0-D3(BJ) zero-point energy": -9.5, "heating to 298 K": 0.6}, "PBE0-D3(BJ)_entropy_at_298_K_J_per_mol_K": 184, "ωB97M-V_Gibbs_energy_at_1_bar_kJ_per_mol": {"298 K": 303, "500 K": 263, "700 K": 223}, "D3(BJ)_dispersion's_part_of_PBE0's_value_kJ_per_mol": 11.3}, "the_broken_bond_in_PBE0-D3(BJ)": {"ligand": "OtBu", "distances_Å": {"Zn–O": 1.758}, "bond_order": 0.48, "relaxed_force_constant_N_per_m": 356, "ligand's_intrinsic_charge_e": -0.7, "ligand's_Bader_charge_e": -0.61, "electronic_energy_to_part_the_unrelaxed_fragments_kJ_per_mol": 359, "their_relaxation_afterwards_kJ_per_mol": {"the rest": -4, "the ligand": -5}}, "ceilings_on_the_rate": {"method": "A rough ceiling, as no path was searched: the equilibrium constant, times the rate at which the two products would rejoin if every collision of hard spheres 5 Å across did so, and at most kT/h. A barrier to rejoining, a change of spin or the need to line up makes the real rate lower, perhaps by powers of ten. It's the forward rate alone, in the high-pressure limit, so a small molecule at a reactor's pressure can be far slower, and a surface far faster. The rates aren't checked against measurements, and an error of 10 kJ/mol changes one 8-fold at 300 °C. The methods share their entropies, whose error can be tenfold too, and isn't in the spread.", "200 °C": {"log10_of_the_rate_per_s": {"ωB97M-V": -19.9, "PBE0-D3(BJ)": -17.9, "r²SCAN-D4": -17.9, "ωB97M(2)": -20.9, "CCSD(T)": -22.4}, "spread_across_methods_in_powers_of_ten": 4.5, "in_ωB97M-V": {"set_by": "the products' parting", "ΔH_kJ_per_mol": 357, "log10_of_the_prefactor_of_exp(−ΔH/RT)_per_s": 19.5}}, "300 °C": {"log10_of_the_rate_per_s": {"ωB97M-V": -12.9, "PBE0-D3(BJ)": -11.3, "r²SCAN-D4": -11.3, "ωB97M(2)": -13.7, "CCSD(T)": -15.0}, "spread_across_methods_in_powers_of_ten": 3.7, "in_ωB97M-V": {"set_by": "the products' parting", "ΔH_kJ_per_mol": 356, "log10_of_the_prefactor_of_exp(−ΔH/RT)_per_s": 19.5}}, "400 °C": {"log10_of_the_rate_per_s": {"ωB97M-V": -8.0, "PBE0-D3(BJ)": -6.6, "r²SCAN-D4": -6.6, "ωB97M(2)": -8.7, "CCSD(T)": -9.8}, "spread_across_methods_in_powers_of_ten": 3.2, "in_ωB97M-V": {"set_by": "the products' parting", "ΔH_kJ_per_mol": 354, "log10_of_the_prefactor_of_exp(−ΔH/RT)_per_s": 19.5}}}, "species": [{"species": "Zn(OtBu)2", "name": "bis(tert-butoxo)zinc", "formula": "C8H18O2Zn", "spin": "singlet", "starts_relaxed": {"by the learned potential": 32, "by DFT, until clearly higher": 3}, "in_PBE0-D3(BJ)": {"bonds_to_the_centre": [{"ligand": "OtBu", "count": 2, "distances_Å": {"Zn–O": 1.758}, "bond_order": 0.48, "relaxed_force_constant_N_per_m": 356, "ligand's_intrinsic_charge_e": -0.7}], "angles_degrees": {"O–Zn–O": [174]}, "centre's_charge_e": {"intrinsic": 1.41, "Bader": 1.21}, "dipole_moment_D": 1.52, "highest_filled_level_eV": -7.35, "orbital_gap_eV": 6.67, "zero_point_energy_kJ_per_mol": 657.6, "entropy_at_298_K_J_per_mol_K": 511, "strongest_harmonic_infrared_bands_[cm⁻¹,km/mol]": [[1008, 219], [1218, 210], [3026, 109], [3102, 165], [3136, 160]], "atoms_Å": "Zn 0.000 0.000 0.000; C -1.136 -0.197 -2.997; C -1.687 0.854 -2.041; C -0.947 2.173 -2.230; C -3.178 1.049 -2.281; O -1.558 0.413 -0.703; H -0.060 -0.334 -2.838; H -1.633 -1.154 -2.830; H -1.278 0.091 -4.041; H -1.316 2.915 -1.520; H -1.075 2.566 -3.241; H 0.126 2.039 -2.061; H -3.706 0.108 -2.125; H -3.574 1.784 -1.579; H -3.372 1.396 -3.298; C 1.316 -2.709 1.211; C 2.187 -1.559 0.722; C 2.577 -1.780 -0.735; C 3.436 -1.444 1.585; O 1.497 -0.332 0.861; H 0.416 -2.799 0.592; H 1.005 -2.532 2.242; H 1.844 -3.664 1.166; H 3.166 -2.691 -0.863; H 3.162 -0.934 -1.099; H 1.682 -1.876 -1.361; H 4.048 -0.607 1.245; H 4.035 -2.356 1.539; H 3.155 -1.262 2.623"}}, {"species": "Zn(OtBu)", "name": "(tert-butoxo)zinc", "formula": "C4H9OZn", "spin": "doublet", "⟨S²⟩_in_ωB97M-V": 0.754, "starts_relaxed": {"by the learned potential": 24, "by DFT, until clearly higher": 1}, "in_PBE0-D3(BJ)": {"bonds_to_the_centre": [{"ligand": "OtBu", "count": 1, "distances_Å": {"Zn–O": 1.822}, "bond_order": 0.49, "relaxed_force_constant_N_per_m": 233, "ligand's_intrinsic_charge_e": -0.75}], "centre's_charge_e": {"intrinsic": 0.75, "Bader": 0.59}, "centre's_intrinsic_spin_population": 0.74, "dipole_moment_D": 1.22, "highest_filled_level_eV": -6.05, "orbital_gap_eV": 3.05, "zero_point_energy_kJ_per_mol": 326.9, "entropy_at_298_K_J_per_mol_K": 372, "strongest_harmonic_infrared_bands_[cm⁻¹,km/mol]": [[978, 55], [1220, 104], [3028, 43], [3103, 80], [3132, 61]], "atoms_Å": "Zn 0.000 0.000 0.000; C 2.118 2.490 -0.530; C 0.650 2.624 -0.921; C 0.461 2.249 -2.387; C 0.182 4.058 -0.689; O -0.156 1.813 -0.096; H 2.754 3.161 -1.112; H 2.246 2.720 0.529; H 2.466 1.466 -0.704; H 0.805 1.224 -2.565; H 1.025 2.909 -3.049; H -0.595 2.307 -2.654; H -0.873 4.151 -0.950; H 0.757 4.761 -1.294; H 0.299 4.322 0.363"}}, {"species": "OtBu", "name": "tert-butoxyl radical", "formula": "C4H9O", "smiles": "CC(C)(C)[O]", "spin": "doublet", "⟨S²⟩_in_ωB97M-V": 0.754}], "run_times": ["search over shapes, conformers and spins, with the learned potential OrbMol-v2, 3 runs (14 to 29 atoms): 17 to 130 s each on 4 vCPUs (AMD EPYC, Intel Xeon).", "PBE0-D3(BJ) relaxations and vibrations, in the DFT code (29 atoms): 481 s on 16 vCPUs (AMD EPYC).", "single points in four functionals, with PBE0's charges and bond orders, in the DFT code (29 atoms): 158 s on 16 vCPUs (AMD EPYC).", "PBE0-D3(BJ) relaxations and vibrations, in the DFT code (15 atoms): 133 s on 8 vCPUs (Intel Xeon).", "single points in four functionals, with PBE0's charges and bond orders, in the DFT code (15 atoms): 63 s on 8 vCPUs (AMD EPYC).", "PBE0-D3(BJ) relaxations and vibrations, in the DFT code (14 atoms): 50 s on 4 vCPUs (AMD EPYC).", "single points in four functionals, with PBE0's charges and bond orders, in the DFT code (14 atoms): 85 s on 4 vCPUs (AMD EPYC).", "CCSD(T) in a triple-zeta basis, and MP2 in a quadruple-zeta one, in the DFT code (29 atoms): 35 s on one H200.", "CCSD(T) in a triple-zeta basis, and MP2 in a quadruple-zeta one, in the DFT code, in which at least one calculation stopped for want of memory (15 atoms): 162 s on 16 vCPUs (Intel Xeon).", "CCSD(T) in a triple-zeta basis, and MP2 in a quadruple-zeta one, in the DFT code (15 atoms): 472 s on 32 vCPUs (AMD EPYC).", "CCSD(T) in a triple-zeta basis, and MP2 in a quadruple-zeta one, in the DFT code (14 atoms): 158 s on 16 vCPUs (AMD EPYC).", "PBE0-D3(BJ) single points of the two unrelaxed fragments, in the DFT code (14 atoms): 13 s on 8 vCPUs (AMD EPYC)."]}